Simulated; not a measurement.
{"formula": "RhPtCuSn", "space_group": "F-43m", "property": "Bader charges", "method": {"name": "r²SCAN, with Bader's analysis of the density", "program": "our DFT code", "known_error": "In our tests on over 100 crystals, our DFT code's and VASP's mean charges of an element differed by 0.01 e in the median, and by about 0.3 e at most, in perchlorates, where our DFT code's match a calculation with all the electrons."}, "notes": ["A Bader charge is not an oxidation state: in a salt it's usually smaller, and in an alloy it also counts how the atoms share the space.", "Our own script averages the atoms' charges, and gives any maximum of the density on a bond between two like atoms of a non-metal or metalloid to those atoms.", "Electrons between the atoms, as in an electride, count as an atom's unless the density has a maximum there.", "The values leave out spin–orbit coupling."], "structure": {"cell": {"a": 6.226}, "sites": [["Rh", "4a", 0, 0, 0], ["Pt", "4b", 0.5, 0.5, 0.5], ["Cu", "4c", 0.25, 0.25, 0.25], ["Sn", "4d", 0.75, 0.75, 0.75]], "relaxed_in": "r²SCAN", "starting_structure": "a calculated one from the Alexandria database"}, "values": {"mean_charges_e": {"Rh": -0.43, "Pt": -0.84, "Cu": 0.29, "Sn": 0.97}, "mean_basin_volumes_Å3": {"Rh": 16.4, "Pt": 18.8, "Cu": 11.0, "Sn": 14.2}}, "ground_state": {"method": "r²SCAN", "program": "our DFT code", "energy_above_hull_meV_per_atom": 53, "magnetic_order": "none"}, "run_times": {"this_property": ["Our DFT code, r²SCAN single point with Bader charges (4 atoms, 15×15×15 k-mesh): 14 s on 4 vCPUs (AMD EPYC)."]}}